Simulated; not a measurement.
{"formula": "Ag2AlBSe4", "space_group": "I-4", "property": "second-order optical susceptibility", "method": {"name": "r²SCAN perturbation theory to third order, for the electrons at low frequency with the ions held", "program": "The DFT code, with our own scripts for the figures over directions", "known_error": "In our tests on 17 crystals with gaps over 1.5 eV in r²SCAN, a main entry was typically 15% from the one measured with infrared light and at worst 3 times it, in NaNO₂, and small entries were far rougher."}, "notes": ["The response has local fields but no excitons, and keeps r²SCAN's own gap, which is about 1.8 eV on its k-mesh, though a mesh can miss the band edges.", "d is half of χ⁽²⁾, in Voigt's notation with x, y and z along a, b and c. Symmetry, and Kleinman's at low frequency, gives the entries that aren't listed, and all change sign in the inverted crystal.", "A powder's d is Kurtz and Perry's root mean square over orientations, which ignores phase matching. The largest d is a size, without its sign.", "Miller's ratio is the powder's d over the cube of the mean linear susceptibility.", "The remaining notes are on the crystal's structure and ground state.", "r²SCAN puts Cu's and Ag's filled d levels too high, so such a compound's gap is typically 0.6 to 1.1 eV too narrow, and can close."], "values": {"powder_d_pm_per_V": 14.1, "largest_d_with_pump_and_harmonic_polarised_alike_pm_per_V": 19.3, "light_polarised_for_that_d": "at θ = 55° from z and φ = −33° from x", "d_pm_per_V": {"d14": 15.3, "d31": -6.68}, "refractive_indices_for_light_polarised": {"across c": 2.68, "along c": 2.587}, "miller_ratio_pm_per_V": 0.065}, "structure": {"cell": {"a": 5.87, "c": 10.145}, "sites": [["Ag", "2a", 0, 0, 0], ["Ag", "2c", 0, 0.5, 0.25], ["Al", "2b", 0, 0, 0.5], ["B", "2d", 0, 0.5, 0.75], ["Se", "8g", 0.191, 0.2773, 0.635]], "relaxed_in": "r²SCAN", "starting_structure": "a calculated one from the Alexandria database"}, "ground_state": {"method": "r²SCAN", "program": "dft", "energy_above_hull_meV_per_atom": 37, "magnetic_order": "none"}, "run_times": {"this_property": ["r²SCAN DFPT Raman tensors and χ⁽²⁾ with their ground state (8 atoms, 4×4×4 k-mesh, 7×7×7 k-mesh for the density and further k-points of its own for the field's response): 5.2 min on 16 vCPUs (AMD EPYC)."]}}